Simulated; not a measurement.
{"formula": "BiCoO(AsO4)", "space_group": "P-1", "property": "relaxed structure and formation energy", "method": {"name": "r²SCAN+U (U = 2.3 eV on Co)", "program": "dft", "known_error": "On oxides and halides with a U in our tests, it missed measured formation enthalpies by 0.03 eV per atom and volumes by 1% on average. Its competing phases and elements may have used any of our builds. Put on one zero, their energies agreed within 0.13 meV per atom in nine of ten, but about one magnetic run in fifty ended in another state."}, "notes": ["A learned potential took the relaxation's first steps, and DFT finished it. No distortion of lower symmetry was looked for, except any that an order of spins or orbitals brings, so the crystal may be unstable against one.", "The values with spin–orbit coupling rest on a further run, with no atom moved and the spins started along c. All the others leave it out. In our tests on four compounds of Pb, formation energies lay 0.12 eV per atom below measured enthalpies on average without the coupling, and 0.03 below with it.", "The hull is built from a list of measured and predicted phases of these elements, in the same method. Most of those were relaxed by a learned potential and then loosely by DFT, which in a few left the potential's cell as it was.", "The energies of the metals with a U, and of O₂, F₂ and Cl₂, each have a shift that is fitted to measured formation enthalpies.", "A label such as O1 counts that element's sites, in the structure's order.", "Our list of phases has no other structure of this formula, so none was compared.", "Its gap is called direct or indirect in the zone of the magnetic cell, which is twice as large as the crystal's primitive cell and folds its bands.", "In our tests on oxides, the gap in r²SCAN with a U missed measured ones by 0.5 eV on average, and was about as often too wide as too narrow.", "With spin–orbit coupling a gap in r²SCAN+U is usually too narrow, so it needn't be nearer the real one than the gap without.", "r²SCAN+U can choose the wrong magnetic order, or give one to a crystal that really has none."], "caution": "Some of these results are doubtful; see the notes after them.", "values": {"formation_energy_eV_per_atom": -1.482, "energy_above_hull_meV_per_atom": 0, "band_gap_eV": 3.32, "gap_is_direct": false, "least_direct_gap_eV": 3.4, "density_g_per_cm3": 6.56, "volume_Å3_per_atom": 13.38, "magnetic_order": "antiferromagnetic", "kind_of_order_is_decided_in_this_method": true, "net_moment_μB_per_formula_unit": 0.0, "formation_energy_with_spin_orbit_eV_per_atom": -1.425, "band_gap_with_spin_orbit_eV": 3.09, "dimensions_of_bonding": 3, "is_polar": false, "nearest_neighbours_Å": {"As–O": 1.68, "Co–O": 2.04, "Bi–O": 2.1}, "neighbours": {"Bi": "5 O at 2.10 to 2.39 Å", "Co": "6 O at 2.04 to 2.26 Å [CoO₆ octahedron, uneven bonds, angles 78 to 105°]", "As": "4 O (1 at 1.68, 2 at 1.70 and 1 at 1.71 Å) [AsO₄ tetrahedron, angles 107 to 114°]", "O1, O2 and O5": "1 As at 1.70 to 1.71 Å, 1 Co at 2.10 to 2.26 Å and 1 Bi at 2.33 to 2.39 Å", "O3": "2 Co at 2.04 and 2.20 Å and 2 Bi at 2.10 and 2.27 Å", "O4": "1 As at 1.68 Å and 1 Co at 2.05 Å (As–O–Co 124°)"}, "shortest_distances_of_other_pairs_Å": {"Co–Co": 3.28, "Bi–Co": 3.36, "Bi–Bi": 3.45}, "lowest_mixture_of_other_formulas": [{"formula": "BiAsO4", "space_group": "I4_1/a", "share_of_atoms": 0.516, "formation_energy_eV_per_atom": -1.529, "structure_is_from": "the Materials Project"}, {"formula": "Co7O2(AsO6)(AsO4)", "space_group": "Imma", "share_of_atoms": 0.375, "formation_energy_eV_per_atom": -1.394, "structure_is_from": "the Materials Project"}, {"formula": "Bi24O33(AsO4)2", "space_group": "P222", "share_of_atoms": 0.109, "formation_energy_eV_per_atom": -1.418, "structure_is_by_analogy": true}], "energy_above_that_mixture_meV_per_atom": -15}, "structure": {"cell": {"a": 5.266, "b": 6.844, "c": 6.865, "alpha": 110.08, "beta": 108.23, "gamma": 96.34}, "sites": [["Bi", "2i", 0.0892, 0.2609, 0.0271], ["Co", "2i", 0.3343, 0.8721, 0.7292], ["As", "2i", 0.3456, 0.3164, 0.6113], ["O", "2i", 0.0855, 0.2782, 0.3713], ["O", "2i", 0.2282, 0.1579, 0.7243], ["O", "2i", 0.2689, 1.0047, 0.0455], ["O", "2i", 0.3673, 0.7445, 0.4237], ["O", "2i", 0.4271, 0.5794, 0.7903]], "relaxed_in": "r²SCAN+U (U = 2.3 eV on Co)", "before_relaxation": {"source": "a calculated one from the Materials Project", "space_group": "P-1", "cell": {"a": 5.378, "b": 6.892, "c": 6.96, "alpha": 111.12, "beta": 107.24, "gamma": 96.37}, "sites": [["Bi", "2i", 0.0989, 0.262, 0.034], ["Co", "2i", 0.3312, 0.8645, 0.7325], ["As", "2i", 0.345, 0.3127, 0.6108], ["O", "2i", 0.0847, 0.2758, 0.3738], ["O", "2i", 0.2313, 0.1533, 0.726], ["O", "2i", 0.2694, 0.9977, 0.0465], ["O", "2i", 0.3677, 0.7436, 0.4288], ["O", "2i", 0.4248, 0.5818, 0.7946]]}}, "notes_on_the_results": {"notes": ["Through its 5 O, Bi shares edges with 1 Bi and 3 Co, and corners with 1 Co and 3 As. Through its 6 O, Co shares edges with 3 Bi and 1 Co, and corners with 1 Bi and 4 As. Through its 4 O, As shares corners with 3 Bi and 4 Co.", "The formation energy is relative to rhombohedral Bi, Co's fitted energy, black As (not its usual form) and O₂'s fitted energy.", "The relaxed crystal is itself among the listed phases, one from the Materials Project, and the Materials Project or the COD lists a sample in its space group.", "Occupations of the d shells' natural orbitals, out of 1 for each spin, with U = 2.3 eV on Co: Co, majority 1.00 × 3, 0.99 × 2 and minority 1.00, 0.99, 0.12, 0.09, 0.03.", "The electrons with a U may settle in several states, and this is the lowest that a search found in this cell.", "Its band edges weren't searched for again with spin–orbit coupling, so its gap with that may be too wide."]}, "run_times": {"relaxation_and_ground_state": ["r²SCAN+U single point, 27 runs (spin-polarised): from 9 s (16 atoms, 48 k-points) to 55 s (32 atoms, 105 k-points) on 16 vCPUs (AMD EPYC), summing to 7.7 min.", "r²SCAN+U single point (16 atoms, 48 k-points, light settings): 8 s on 4 vCPUs (AMD EPYC).", "r²SCAN+U search for the lowest filling of the orbitals, 2 runs (spin-polarised, light settings): 28 s (32 atoms, 6 k-points) and 6.8 min (16 atoms, 18 k-points) on 4 vCPUs (AMD EPYC).", "r²SCAN+U relaxation (16 atoms, 48 k-points, spin-polarised, 8 steps): 33 s on 16 vCPUs (AMD EPYC).", "r²SCAN+U single point with band energies, 4 runs (32 atoms, spin-polarised): from 16 s (16 k-points, bands at 13 k-points) to 66 s (105 k-points, bands at 108 k-points) on 16 vCPUs (AMD EPYC), summing to 2.6 min.", "r²SCAN+U+SOC single point with band energies (32 atoms, 16 k-points, bands at 13 k-points): 5.9 min on 16 vCPUs (AMD EPYC).", "Together these used 5.0 vCPU-hours."]}}